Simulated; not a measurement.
{"formula": "Sr2CuAl", "space_group": "Amm2", "property": "Bader charges", "method": {"name": "r²SCAN, with Bader's analysis of the density", "program": "our DFT code", "known_error": "In our tests on over 100 crystals, our DFT code's and VASP's mean charges of an element differed by 0.01 e in the median, and by about 0.3 e at most, in perchlorates, where our DFT code's match a calculation with all the electrons."}, "notes": ["A Bader charge is not an oxidation state: in a salt it's usually smaller, and in an alloy it also counts how the atoms share the space.", "Our own script averages the atoms' charges, and gives any maximum of the density on a bond between two like atoms of a non-metal or metalloid to those atoms.", "Electrons between the atoms, as in an electride, count as an atom's unless the density has a maximum there."], "caution": "The crystal's structure or ground state is in some doubt; see the notes after the results.", "structure": {"cell": {"a": 4.464, "b": 5.048, "c": 11.003}, "sites": [["Sr", "2a", 0, 0, 0], ["Sr", "2b", 0.5, 0, 0.2927], ["Cu", "2a", 0, 0, 0.6923], ["Al", "2b", 0.5, 0, 0.6041]], "relaxed_in": "r²SCAN", "starting_structure": "a calculated one from the Alexandria database"}, "values": {"mean_charges_e": {"Sr": 1.24, "Cu": -1.88, "Al": -0.59}, "mean_basin_volumes_Å3": {"Sr": 24.6, "Cu": 39.2, "Al": 35.6}}, "ground_state": {"method": "r²SCAN", "program": "our DFT code", "energy_above_hull_meV_per_atom": 85, "magnetic_order": "none"}, "notes_on_the_results": {"notes": ["The remaining notes are on the crystal's structure and ground state.", "Another structure of this formula, one from Alexandria in space group R3m, lies 30 meV per atom below the crystal."]}, "run_times": {"this_property": ["Our DFT code, r²SCAN single point with Bader charges (4 atoms, 1,760 k-points): 77 s on 4 vCPUs (Intel Xeon)."]}}